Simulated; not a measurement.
{"defect": "a dangling bond on Ga, backed by three N", "passivant": "SH", "place": "0.8 Å into the GaN from interface 1, the Ga face, (0001), of GaN under Al₂SiO₅", "stack": "Al₂SiO₅ on GaN(0001)", "series": ["one dangling bond's passivants (at H165, a dangling bond on Ga, backed by three N) in a stack of Al₂SiO₅ on GaN(0001), by the passivant"], "model": "The clean cell has 275 atoms and is 11.5 × 11.5 Å in the plane. It repeats 13 Å of GaN and 11 Å of amorphous Al₂SiO₅, with no vacuum. The cell is a periodic stack of 13 Å of GaN(0001), at its own r²SCAN lattice in the plane, and 11 Å of amorphous Al₂SiO₅, of about 2.8 g/cm³. The channel's two faces have 14 Ga–O, 7 N–Al, 5 N–Si, 3 N–H and 1 Ga–H bonds. The film has just enough oxygen to close every shell. The learned potentials NEP89 and PET-MAD melted the film and cooled it over about 110 ps, with restraints that kept the faces' chosen bonds, the layers and a small dipole, and kept it from crystallising. It was chosen from several such quenches for a clean gap and a weak field in the channel, in r²SCAN. r²SCAN made and undid 12 defects in it, to let it settle, and relaxed its atoms and its period. A real interface has many local structures, and this is only one model.", "method": "Plane-wave PAW DFT in our DFT code, with waves that fade out about a cutoff of 510 eV and end at 561, the one k-point (¼, ¼, ¼) and 0.01 eV of Gaussian smearing. The meta-GGA r²SCAN and the screened hybrid HSE06 each relaxed all the atoms, at a fixed lattice. The learned potential PET-MAD, which knows no charge, relaxed 12 starts of the bare defect and 104 with the passivant, and proposed their forms. Rough neutral single points, and then the relaxed states' orbitals, suggested which charges could be stable with the Fermi level between about -0.8 and 4.8 eV on HSE06's scale below. No charge past ±4 was tried, nor past ±2 in a cell that differs from the clean one only by an O atom or an added H. r²SCAN relaxed the likeliest forms, and any that were built by rule, with the charge +1, 0 or −1 when bare and +4, +3, +2, +1 or 0 with the passivant. In each charge that the passivated one held, it also relaxed any new form among the lowest two that another learned potential found from those forms and 32 or more distortions. For the passivated defect that search had two rounds, whose starts and forms are counted together, repeats included. The second had more and other distortions, and handed up to twice as many forms to r²SCAN. HSE06 relaxed the lowest of them, and further starts. Each charge's lowest state was then solved again with a free spin and a search for lower electronic states. A charge counts only if it stays at the defect, and its periodic images are removed by this study's own solution of Komsa and Pasquarello's model for layered dielectrics. The single points are only of the charges that HSE06 holds. So small a cell can't show a shallow level. A layer's band edges are calculated apart, in the same functional on a k-mesh, and lined up by the potential at its inner atoms. They are the bulk material's, and lack a thin layer's confinement, though a monolayer's are those of the lone sheet. A crystal's have r²SCAN's shift from spin–orbit coupling, which nothing else has, and a glass's lie in the tails of its bands. No energy has vibrations or temperature.", "known_errors": "Against 10 measured activation energies of H₂'s reaction with dangling bonds and of the H's loss, with zero-point terms, HSE06 was 0.35 eV off on average (16% of their size). That missed our marks, but beat predicting no change between like cases. The others' mean misses were: HISS 0.36 eV (17%), r²SCAN 0.39 eV (18%). At the Si and Ge of a channel, its barriers counted from H₂ in the gas were on average 0.33 eV too low (21%), and its energies to free an H atom 0.48 eV too high (18%). Some of the measured barriers count from H₂ dissolved in the oxide, which could move that first error by 0.1 eV (6%) either way. Those are all in Si, SiGe, SiC or SiO₂, and no other material's, passivant's or step's energy was checked. r²SCAN's anharmonic X–H stretches were on average 2.6% from 12 measured ones, some of them on free surfaces. That failed our check, as it did no better between like cases than predicting no change. Against 10 measured levels of dangling bonds at Si and SiC under SiO₂, HSE06 was 0.58 eV off on average (28% of the gap). That failed our check, as it did no better between like cases than predicting no change. On Si its +1/0 levels were on average 0.31 eV too low (28%), and its 0/−1 levels 0.13 eV too high (12%). On SiC those of a C adatom over a second-layer C, which may not be the measured centre, were 2.01 eV too high (62%). On the hollow site, which was tried afterwards, its +1/0 level was 0.43 eV too low (13%), and its 0/−1 level 0.92 eV too high (28%). Against 46 measured levels of main-group defects in bulk crystals, placed in the middle of such stacks' channels, HSE06 gave a value for 43, and was 0.13 eV off on average (7% of the gap). That missed our marks, but beat predicting no change between like cases. Against 24 measured levels of transition metals placed likewise, HSE06 was 0.18 eV off on average (13% of the gap). That passed our check. Against 9 measured levels in insulators, which are less surely assigned, HSE06 gave a value for 7, and was 0.54 eV off on average (8% of the insulator's calculated gap), mostly too low. That missed our marks, but beat predicting no change between like cases. Against 36 measured valence offsets at insulators, HSE06 was 0.73 eV off on average (36% of their size), mostly too low. That missed our marks, but beat predicting no change between like cases. HSE06's isotropic hyperfine couplings were a median of 22% from 9 measured ones. That missed our marks, but beat predicting no change between like cases. A 4×4 k-mesh moved r²SCAN's formation energies of seven defects by up to 0.03 eV (about 1%) in a stack on Si that is 12 Å wide, and a Si vacancy's by 0.18 eV (about 5%) in one of 11 Å. The search for forms had one round unless the method says two, and it can miss a lower one, above all in a glass. After one round, a harder search put some charge over 0.1 eV lower in r²SCAN in 18 of 70 random defects, by 0.55 eV on average (19% of those formation energies) and up to 1.3. After two, a third round did so in 8 of 50 others, by 0.47 eV on average (23% of those formation energies) and up to 1.0. A state with fewer than two unpaired electrons had our DFT code's light search for lower electronic states, and its standard one lowered none of 180 such states. In 139 defects, VASP's r²SCAN levels on the same structures differed by 0.02 eV on average (0.8% of the first layer's HSE06 gap). In 73 cases drawn at random, a wider search from another seed found a passivated form over 0.1 eV lower in r²SCAN for 21, by up to 3.44 eV (74% of its binding energy). In 69 cases, VASP's r²SCAN binding energy on the same structures differed by 0.03 eV on average (0.5%).", "notes": ["The stack was built round an H atom at this site, so a larger passivant may have less room than one that was there as the insulator grew.", "In each charge the search preferred forms in which the passivant stays as a cap on that atom. One with other bonds can be lower.", "In HSE06 the passivant isn't only a cap, as it also bonds to other atoms: in charge +2, O175; in charge 0, Al172. Such a charge's energies aren't those of one bond.", "Bare: At a level outside the gap of GaN, one of the two charges would in time give its carrier to those bands. It stays at the defect here, since this thin cell's gap is wider or its own atoms hold it.", "With the passivant: In r²SCAN charge +1 lies 0.96 eV lower, by its relaxation alone, once the defect has moved to a site nearby, which isn't counted here.", "With the passivant: In r²SCAN charge 0 lies 0.26 eV lower, by its relaxation alone, once the defect has moved to a site nearby, which isn't counted here.", "With the passivant: In HSE06 these atoms have left their sites in the clean stack, by up to 1.5 Å: in charge +2, O175. The energies and levels of such a charge include that rearrangement.", "With the passivant: In HSE06's charge +2 the stack has rebonded well beyond the defect, and an atom over 5 Å away has moved by over 1 Å. Its energy and levels include that rearrangement.", "With the passivant: The defect may have further levels in its own layer's wider gap, since a charge whose orbital lies in the bands of GaN can't be kept on it here.", "With the passivant: In charge +2 it lies 0.4 Å into the amorphous Al₂SiO₅ from interface 1, the Ga face, (0001), of GaN under Al₂SiO₅.", "With the passivant: In charge +1 it lies 0.3 Å into the amorphous Al₂SiO₅ from interface 1, the Ga face, (0001), of GaN under Al₂SiO₅.", "With the passivant: In charge 0 it lies 0.3 Å into the amorphous Al₂SiO₅ from interface 1, the Ga face, (0001), of GaN under Al₂SiO₅."], "conventions": "Edges, levels and orbitals count from each functional's own valence edge of GaN, where that layer comes nearest to the bare defect. A built-in field makes that edge vary with depth, which moves any energy that changes the charge. A binding energy is what it takes to remove the passivant, and a reaction energy is negative where passivation gives energy off. A solid element has its r²SCAN structure, a dense k-mesh, and no spin unless it's Cr, Mn, Fe, Co or Ni. An energy at an edge or at mid-gap has the Fermi level there in GaN, and each defect in its lowest held charge. Atoms keep their numbers in the clean stack, added ones follow those, and z runs across the layers. Each near atom is at its periodic image nearest the defect, so a bond may cross the cell's edge. An IAO charge is an atom's charge in our DFT code's intrinsic atomic orbitals.", "band_edges_eV": {"HSE06": {"GaN": {"valence": 0.0, "conduction": 3.21}, "amorphous Al₂SiO₅": {"valence": -0.78, "conduction": 4.93}}, "HISS": {"GaN": {"valence": 0.0, "conduction": 4.06}, "amorphous Al₂SiO₅": {"valence": -1.03, "conduction": 5.73}}, "TASK": {"GaN": {"valence": 0.0, "conduction": 3.11}, "amorphous Al₂SiO₅": {"valence": -0.62, "conduction": 5.9}}, "r²SCAN": {"GaN": {"valence": 0.0, "conduction": 2.36}, "amorphous Al₂SiO₅": {"valence": -0.51, "conduction": 4.11}}, "G₀W₀ from HSE06, in the bulk crystal, on HSE06's scale, with no like correction to the defect's levels": {"known_error": "G₀W₀'s edges aren't shown to be better than the hybrids'. It has no vertex terms or vibrations, its gap of Si is 1.41 eV, or 26% over the 1.12 measured at room temperature, and a start from r²SCAN made seven crystals' gaps 6 to 15% narrower.", "GaN": {"valence": -0.8, "conduction": 3.11}}}, "binding_energy_eV": {"against a free SH radical": {"with both in charge +1": {"HSE06": -1.13, "HISS": -1.08, "r²SCAN": -0.89}, "with both in charge 0": {"HSE06": 0.96, "HISS": 0.89, "r²SCAN": 1.1}, "at mid-gap": {"HSE06": 0.17, "HISS": 0.29, "r²SCAN": 0.05}, "at the conduction edge": {"HSE06": 0.96, "HISS": 0.89, "r²SCAN": 1.1}}}, "effect on the gap of GaN": {"bare, it has a deep level in the gap; with the passivant, it has a deep level in the gap": ["HSE06", "HISS", "TASK", "r²SCAN"]}, "lowest_held_charges_as_the_Fermi_level_rises_through_that_gap": {"bare": {"HSE06": ["+1", "0"], "HISS": ["+1", "0"], "TASK": ["+1", "0"], "r²SCAN": ["+1", "0"]}, "passivated": {"HSE06": ["+2", "0"], "HISS": ["+2", "0"], "TASK": ["+2", "0"], "r²SCAN": ["+2", "0"]}}, "charge_transition_levels_eV": {"bare": {"+1/0": {"HSE06": 2.92, "HISS": 3.4, "TASK": 2.41, "r²SCAN": 2.23}, "0/−1": {"HSE06": 3.53, "HISS": 4.13, "TASK": 3.28, "r²SCAN": 2.9}}, "passivated": {"+2/0": {"HSE06": 1.87, "HISS": 2.42, "TASK": 1.02, "r²SCAN": 1.18}, "+1/0, which are never the lowest together in HSE06": {"HSE06": 0.83, "HISS": 1.44, "TASK": -0.32, "r²SCAN": 0.24}}}, "agreement_of_the_functionals": {"spread_of_the_binding_energy_at_mid-gap": "0.24 eV, or 141% of HSE06's binding energy", "all_give_the_reaction_with_the_elements_one_sign": true}, "bare_at_mid-gap_in_HSE06": [{"charge": "+1", "net_spin_moment_mu_B": 0, "atoms": [{"atom": "Ga150", "bonds_angstrom": {"N132": 1.87, "N135": 1.879, "N134": 1.885}, "bond_angles_degrees": [117.0, 117.3, 118.8], "iao_charge": 0.95, "iao_charge_in_the_clean_stack": 0.69}], "largest_move_of_a_host_atom_angstrom": {"within 5 Å": 0.34, "beyond": 0.14}, "included_correction_for_periodic_images_eV": 0.12}], "passivated_in_HSE06": [{"charge": "+2", "net_spin_moment_mu_B": 0, "atoms": [{"atom": "S276", "bonds_angstrom": {"H277": 1.355, "O175": 1.566, "Ga150": 2.331}, "bond_angles_degrees": [87.7, 98.1, 99.1], "iao_charge": 0.68}, {"atom": "H277", "bonds_angstrom": {"S276": 1.355}, "iao_charge": 0.12}, {"atom": "Ga150", "bonds_angstrom": {"N132": 1.908, "N134": 1.916, "N135": 1.927, "S276": 2.331}, "bond_angles_degrees": [100.6, 105.1, 107.6, 112.2, 114.2, 115.6], "iao_charge": 0.77, "iao_charge_in_the_clean_stack": 0.69}, {"atom": "Ga143", "bonds_angstrom": {"N129": 1.876, "N125": 1.888, "N122": 1.89}, "bond_angles_degrees": [114.8, 118.2, 119.3], "iao_charge": 0.96, "iao_charge_in_the_clean_stack": 0.95}, {"atom": "O158", "bonds_angstrom": {"Si258": 1.611, "Si272": 1.678}, "bond_angles_degrees": [114.9], "iao_charge": -0.9, "iao_charge_in_the_clean_stack": -0.85}, {"atom": "O154", "bonds_angstrom": {"Si238": 1.564, "Ga139": 1.813}, "bond_angles_degrees": [161.4], "iao_charge": -0.87, "iao_charge_in_the_clean_stack": -0.85}, {"atom": "Al235", "bonds_angstrom": {"O157": 1.696, "O203": 1.778, "O153": 1.783, "O185": 1.82}, "bond_angles_degrees": [97.4, 109.2, 110.2, 110.3, 111.1, 118.2], "iao_charge": 1.35, "iao_charge_in_the_clean_stack": 1.32}, {"atom": "Al170", "bonds_angstrom": {"O196": 1.702, "O247": 1.739, "O198": 1.798, "O260": 1.898}, "bond_angles_degrees": [87.0, 100.8, 105.0, 117.8, 120.4, 123.5], "iao_charge": 1.32, "iao_charge_in_the_clean_stack": 1.34}], "new_bonds_angstrom": {"Ga150–S276": 2.33, "O158–Si272": 1.68, "Al170–O260": 1.9, "O175–S276": 1.57, "O198–Al246": 1.99, "Al206–O249": 2.1, "Al231–O256": 2.21, "S276–H277": 1.35}, "broken_bonds_angstrom": {"Ga143–O158": 3.13, "O154–Al235": 3.03, "Al170–O175": 3.19, "Al174–O211": 2.73, "O175–Si272": 4.2, "Al246–O260": 2.66}, "largest_move_of_a_host_atom_angstrom": {"within 5 Å": 1.51, "beyond": 1.0}, "localised_orbitals": [{"eV": 4.57, "spin": "both", "filling": 0.0, "share_on_the_near_atoms": 0.44, "largest_shares": {"S276": 0.14, "O175": 0.06, "Ga150": 0.04, "H277": 0.04}}], "included_correction_for_periodic_images_eV": 0.4, "near_atoms_angstrom": {"S276": [-0.63, -0.07, 0.88], "H277": [0.35, -1.0, 0.81], "Ga150": [-0.46, 0.14, -1.44], "O175": [0.25, 1.15, 1.3], "N134": [0.91, -1.1, -1.95], "O154": [2.49, -0.59, 0.47], "N135": [0.02, 1.96, -1.83], "N132": [-2.22, -0.38, -1.97], "Ga139": [2.66, -0.58, -1.33], "O164": [0.43, -3.16, 0.45], "Al172": [0.0, 2.86, 1.58], "O198": [1.42, -0.81, 2.87], "Ga136": [1.76, 2.55, -1.18], "Si238": [2.7, -0.25, 1.98], "O161": [-2.39, -2.51, 0.45], "O151": [1.5, 3.18, 0.6], "Al170": [-0.25, -1.18, 3.41], "O247": [-1.32, -2.26, 2.56], "N125": [3.1, 1.26, -1.8], "O196": [-0.84, 0.28, 4.06], "Ga119": [0.92, -1.11, -3.9], "Ga120": [0.04, 1.96, -3.83], "Si272": [-3.9, 0.85, 1.83], "N105": [-0.4, 0.18, -4.47], "Ga117": [-2.19, -0.36, -3.91], "O153": [3.29, -3.42, 0.71], "O203": [3.74, -1.34, 2.71], "O260": [0.08, -2.61, 4.61], "Ga143": [4.92, 1.69, -1.51], "Al235": [4.52, -2.52, 1.64], "N129": [-5.25, 0.38, -1.81], "O158": [-5.51, 0.98, 1.35], "Si258": [5.0, 1.67, 2.42], "O157": [5.72, -1.96, 0.58], "N122": [5.36, 3.49, -1.85], "O185": [5.26, -3.56, 2.93]}}, {"charge": "+1", "net_spin_moment_mu_B": 1, "atoms": [{"atom": "S276", "bonds_angstrom": {"H277": 1.336, "Ga150": 2.267}, "bond_angles_degrees": [89.8], "iao_charge": 0.21}, {"atom": "H277", "bonds_angstrom": {"S276": 1.336}, "iao_charge": 0.1}, {"atom": "Ga150", "bonds_angstrom": {"N132": 1.899, "N135": 1.923, "N134": 1.931, "S276": 2.267}, "bond_angles_degrees": [93.5, 107.0, 109.3, 113.7, 114.9, 115.9], "iao_charge": 0.76, "iao_charge_in_the_clean_stack": 0.69}, {"atom": "O175", "bonds_angstrom": {"Si272": 1.673, "Al172": 1.767}, "bond_angles_degrees": [129.9], "iao_charge": -0.82, "iao_charge_in_the_clean_stack": -0.89}, {"atom": "O154", "bonds_angstrom": {"Si238": 1.568, "Ga139": 1.827}, "bond_angles_degrees": [164.5], "iao_charge": -0.87, "iao_charge_in_the_clean_stack": -0.85}, {"atom": "Al235", "bonds_angstrom": {"O157": 1.701, "O203": 1.785, "O153": 1.786, "O185": 1.826}, "bond_angles_degrees": [93.7, 108.8, 110.0, 112.1, 115.0, 115.6], "iao_charge": 1.34, "iao_charge_in_the_clean_stack": 1.32}, {"atom": "Al170", "bonds_angstrom": {"O196": 1.696, "O247": 1.736, "O198": 1.79, "O260": 1.926}, "bond_angles_degrees": [85.8, 100.6, 104.1, 111.2, 123.2, 126.3], "iao_charge": 1.32, "iao_charge_in_the_clean_stack": 1.34}, {"atom": "Al174", "bonds_angstrom": {"O270": 1.661, "O266": 1.785, "O171": 1.87, "O250": 1.989}, "bond_angles_degrees": [83.9, 90.6, 105.4, 116.3, 118.2, 134.9], "iao_charge": 1.37, "iao_charge_in_the_clean_stack": 1.35}], "new_bonds_angstrom": {"Ga150–S276": 2.27, "Al170–O260": 1.93, "O198–Al246": 1.97, "Al206–O249": 2.07, "Al231–O256": 2.2, "S276–H277": 1.34}, "broken_bonds_angstrom": {"O154–Al235": 2.84, "Al170–O175": 3.15, "Al174–O211": 2.68, "Al246–O260": 2.64}, "largest_move_of_a_host_atom_angstrom": {"within 5 Å": 1.18, "beyond": 0.4}, "hirshfeld_spins": {"S276": 0.54, "O175": 0.29}, "hyperfine_couplings_MHz": [{"atom": "O175", "isotope": "O-17", "isotropic": -179.0, "principal_values": [-282.6, -127.4, -127.0]}, {"atom": "S276", "isotope": "S-33", "isotropic": 63.5, "principal_values": [-3.5, -1.9, 195.8]}, {"atom": "Ga150", "isotope": "Ga-69", "isotropic": -44.6, "principal_values": [-47.0, -44.0, -42.7]}, {"atom": "H277", "isotope": "H-1", "isotropic": -22.3, "principal_values": [-39.0, -21.7, -6.3]}], "localised_orbitals": [{"eV": 0.14, "spin": "up", "filling": 1.0, "share_on_the_near_atoms": 0.88, "largest_shares": {"S276": 0.47, "O175": 0.25}}, {"eV": 2.81, "spin": "down", "filling": 0.0, "share_on_the_near_atoms": 0.9, "largest_shares": {"S276": 0.49, "O175": 0.26}}], "included_correction_for_periodic_images_eV": 0.09}, {"charge": "0", "net_spin_moment_mu_B": 0, "atoms": [{"atom": "S276", "bonds_angstrom": {"H277": 1.348, "Ga150": 2.26, "Al172": 2.424}, "bond_angles_degrees": [88.1, 114.9, 116.9], "iao_charge": -0.1}, {"atom": "H277", "bonds_angstrom": {"S276": 1.348}, "iao_charge": 0.12}, {"atom": "Ga150", "bonds_angstrom": {"N132": 1.905, "N135": 1.924, "N134": 1.936, "S276": 2.26}, "bond_angles_degrees": [90.6, 91.7, 113.5, 115.4, 117.4, 125.1], "iao_charge": 0.79, "iao_charge_in_the_clean_stack": 0.69}, {"atom": "O171", "bonds_angstrom": {"Si179": 1.629, "Al253": 1.738}, "bond_angles_degrees": [146.6], "iao_charge": -0.9, "iao_charge_in_the_clean_stack": -0.88}, {"atom": "Al174", "bonds_angstrom": {"O270": 1.68, "O266": 1.819, "O211": 1.873, "O250": 1.986}, "bond_angles_degrees": [80.8, 102.4, 109.2, 117.3, 118.9, 123.7], "iao_charge": 1.38, "iao_charge_in_the_clean_stack": 1.35}], "new_bonds_angstrom": {"Ga150–S276": 2.26, "Al172–S276": 2.42, "Al181–O200": 2.0, "O196–Al243": 2.05, "O198–Al246": 2.08, "S276–H277": 1.35}, "broken_bonds_angstrom": {"O171–Al174": 2.77}, "largest_move_of_a_host_atom_angstrom": {"within 5 Å": 0.98, "beyond": 0.66}, "localised_orbitals": [{"eV": 5.31, "spin": "both", "filling": 0.0, "share_on_the_near_atoms": 0.53, "largest_shares": {"S276": 0.12, "Ga150": 0.1, "H277": 0.06, "Ga136": 0.04}}], "included_correction_for_periodic_images_eV": 0.0}], "hydrogen's_vibrations_in_r²SCAN": {"charge": "+2", "stretches_with_only_that_bond's_atoms_moving_per_cm": [{"bond": "S276–H277", "length_angstrom": 1.359, "with_H": {"harmonic": 2528, "anharmonic_fundamental": 2419}, "with_D": {"harmonic": 1815, "anharmonic_fundamental": 1759}}]}, "higher_forms_with_the_passivant": {"charge +2": {"r²SCAN": [{"eV_higher": 1.02, "net_spin_moment_mu_B": 0, "new_bonds_angstrom": {"Ga150–S276": 2.4, "Al170–O260": 1.9, "O175–S276": 1.65, "O198–Al246": 1.96, "Al206–O249": 2.1, "S276–H277": 1.35}, "broken_bonds_angstrom": {"O154–Al235": 3.05, "Al170–O175": 3.26, "Al184–O251": 2.49, "Al246–O260": 2.65}}]}, "charge +1": {"HSE06": [{"eV_higher": 0.07, "net_spin_moment_mu_B": 1, "new_bonds_angstrom": {"Ga150–S276": 2.23, "Al170–O260": 1.88, "O198–Al246": 1.99, "Al206–O249": 2.15, "S276–H277": 1.35}, "broken_bonds_angstrom": {"O154–Al235": 2.56, "Al170–O175": 3.14, "Al174–O211": 2.68, "Al246–O260": 2.72}}], "r²SCAN": [{"eV_higher": 0.13, "net_spin_moment_mu_B": 1, "new_bonds_angstrom": {"Ga150–S276": 2.23, "Al170–O260": 1.9, "O198–Al246": 1.98, "Al206–O249": 2.13, "S276–H277": 1.36}, "broken_bonds_angstrom": {"O154–Al235": 2.51, "Al170–O175": 3.1, "Al174–O211": 2.6, "Al246–O260": 2.69}}, {"eV_higher": 0.16, "net_spin_moment_mu_B": 1, "new_bonds_angstrom": {"Ga150–S276": 2.2, "Al170–O260": 1.93, "Al174–O251": 2.26, "O175–H277": 1.02, "O198–Al246": 1.95, "Al206–O249": 2.17, "Al231–O256": 2.16, "S276–H277": 1.74}, "broken_bonds_angstrom": {"O154–Al235": 2.96, "Al170–O175": 3.23, "Al184–O251": 2.55, "Al246–O260": 2.63}}, {"eV_higher": 0.22, "net_spin_moment_mu_B": 1, "new_bonds_angstrom": {"Ga150–S276": 2.21, "Al170–S276": 2.45, "O198–Al246": 2.03, "S276–H277": 1.41}, "broken_bonds_angstrom": {"O154–Al235": 2.78}}, {"eV_higher": 0.3, "net_spin_moment_mu_B": 1, "new_bonds_angstrom": {"Ga150–S276": 2.21, "Al170–S276": 2.63, "Al174–O251": 2.28, "O198–Al246": 2.06, "S276–H277": 1.36}, "broken_bonds_angstrom": {"O171–Al174": 2.47, "Al184–O251": 2.56}}]}, "charge 0": {"r²SCAN": [{"eV_higher": 0.07, "net_spin_moment_mu_B": 0, "new_bonds_angstrom": {"Ga150–S276": 2.24, "Al170–S276": 2.59, "Al172–S276": 2.38, "Al181–O200": 1.99, "O196–Al243": 2.04, "O198–Al246": 2.04, "S276–H277": 1.34}, "broken_bonds_angstrom": {"O154–Al235": 2.62, "O171–Al174": 2.68}}, {"eV_higher": 0.25, "net_spin_moment_mu_B": 0, "new_bonds_angstrom": {"Ga150–S276": 2.18, "Al170–S276": 2.47, "Al181–O200": 2.05, "O196–Al243": 2.13, "O198–Al246": 2.04, "S276–H277": 1.34}, "broken_bonds_angstrom": {"O154–Al235": 2.82, "O171–Al174": 2.67}}, {"eV_higher": 0.35, "net_spin_moment_mu_B": 0, "new_bonds_angstrom": {"Ga150–S276": 2.21, "Al170–S276": 2.41, "O198–Al246": 2.0, "S276–H277": 1.35}, "broken_bonds_angstrom": {"Al184–O251": 2.5}}, {"eV_higher": 0.55, "net_spin_moment_mu_B": 0, "new_bonds_angstrom": {"Ga149–S276": 2.52, "Ga150–S276": 2.2, "O171–Al230": 2.15, "S276–H277": 1.36}, "broken_bonds_angstrom": {"O171–Al174": 2.96, "Al212–O247": 3.21, "O219–Al222": 2.54}}]}}, "charges_tried_and_not_held_with_the_passivant": {"HSE06": {"+3": "a hole lay in the stack's own filled states, wholly or in part"}, "r²SCAN": {"+4": "a hole lay in the stack's own filled states, wholly or in part", "+3": "the charge or a change of bonds went elsewhere in the stack"}}, "run_times": ["r²SCAN relaxation in our DFT code, 5 runs (274 to 275 atoms): 86 to 180 s each on 16 vCPUs (AMD EPYC).", "search of the defect's forms with the learned potential PET-MAD, 3 runs (274 to 276 atoms): 142 to 1,064 s each on 16 vCPUs (AMD EPYC, Intel Xeon).", "r²SCAN single point with a search for lower states in our DFT code, 4 runs (274 to 275 atoms): 134 to 217 s each on 16 vCPUs (AMD EPYC).", "r²SCAN rough single points on the proposed forms in our DFT code, 9 runs (274 to 276 atoms): 28 to 184 s each on 16 vCPUs (AMD EPYC, AMD EPYC 9755, Intel Xeon, Intel Xeon 6975P-C).", "HSE06 relaxation in our DFT code (275 atoms): 426 s on 16 vCPUs (AMD EPYC).", "HSE06 single point with a search for lower states in our DFT code, 4 runs (274 to 275 atoms): 37 to 43 s each on one H200.", "HSE06 relaxation in our DFT code, 3 runs (274 atoms): 17 to 25 s each on one H200.", "HISS single point with a search for lower states in our DFT code, 2 runs (274 atoms): 55 to 69 s each on one H200.", "HISS single point with a search for lower states in our DFT code, 5 runs (274 to 276 atoms): 56 to 75 s each on one H100.", "TASK single point with a search for lower states in our DFT code, 4 runs (274 to 275 atoms): 131 to 207 s each on 16 vCPUs (AMD EPYC).", "r²SCAN relaxation in our DFT code, 47 runs (275 to 276 atoms): 13 to 54 s each on one H100.", "relaxations with a learned potential, and not DFT, 6 runs (276 atoms): 7 to 24 s each on one shared H100.", "r²SCAN single point with a search for lower states in our DFT code, 5 runs (276 atoms): 13 to 16 s each on one H100.", "HSE06 relaxation in our DFT code, 6 runs (276 atoms): 18 to 41 s each on one H100.", "HSE06 single point with a search for lower states in our DFT code, 3 runs (276 atoms): 39 to 44 s each on one H100.", "TASK single point with a search for lower states in our DFT code, 3 runs (276 atoms): 14 to 16 s each on one H100.", "r²SCAN displacements of hydrogen in our DFT code (276 atoms): 488 s on 16 vCPUs (Intel Xeon 6975P-C)."]}